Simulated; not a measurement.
{"step": "Si–H → H in one of that atom's back bonds", "site": "a dangling bond on Si, backed by three Si", "place": "0.6 Å into the Si from interface 1, the upper (001) face of Si under HfSiO₄", "stack": "HfSiO₄ on Si(001)", "series": ["the step X–H → H in one of that atom's back bonds (X is the site's own atom), at the dangling bonds in a stack of HfSiO₄ on Si(001)"], "model": "The clean cell has 234 atoms and is 10.9 × 10.9 Å in the plane. It repeats 17 Å of Si and 16 Å of amorphous HfSiO₄, with no vacuum. The cell is a periodic stack of 17 Å of Si(001), at its own r²SCAN lattice in the plane, and 16 Å of amorphous HfSiO₄, of about 5.5 g/cm³. The channel's two faces have 24 Si–O and 4 Si–H bonds, and 2 Si–Si between their own atoms. The film has just enough oxygen to close every shell. The learned potentials NEP89 and PET-MAD melted the film and cooled it over about 160 ps, with restraints that kept the faces' chosen bonds, the layers and a small dipole, and kept it from crystallising. It was chosen from several such quenches for a clean gap and a weak field in the channel, in r²SCAN. r²SCAN made and undid 24 defects in it, to let it settle, and relaxed its atoms and its period. A real interface has many local structures, and this is only one model.", "method": "Plane-wave PAW DFT in our DFT code, with waves that fade out about a cutoff of 510 eV and end at 561, the one k-point (¼, ¼, ¼) and 0.01 eV of Gaussian smearing. A model of springs sketched routes for this step, with its possible partners and the sides from which they meet. PET-MAD and another learned potential followed those, and proposed 4 routes. The meta-GGA r²SCAN took a single point at each one's top, and relaxed the ends of each, with all atoms free in a fixed lattice. It ran a climbing-image nudged elastic band of five inner images on 1 of them. The screened hybrid HSE06 then relaxed that route's ends and band again. The values in the double range-separated hybrid HISS are single points on HSE06's structures. The values in the GGA RPBE are single points on r²SCAN's structures. The periodic images of each stage's fitted dipole are removed by this study's own model of layered dielectrics. Every functional's start, top and end were solved with a search for lower electronic states. This is one step at one site of one model, and another mechanism can be lower. The energies have no vibrations, tunnelling or temperature.", "known_errors": "Against 10 measured activation energies of H₂'s reaction with dangling bonds and of the H's loss, with zero-point terms, HSE06 was 0.35 eV off on average (16% of their size). That missed our marks, but beat predicting no change between like cases. The others' mean misses were: HISS 0.36 eV (17%), r²SCAN 0.39 eV (18%). At the Si and Ge of a channel, its barriers counted from H₂ in the gas were on average 0.33 eV too low (21%), and its energies to free an H atom 0.48 eV too high (18%). Some of the measured barriers count from H₂ dissolved in the oxide, which could move that first error by 0.1 eV (6%) either way. Those are all in Si, SiGe, SiC or SiO₂, and no other material's, passivant's or step's energy was checked. In 162 cases drawn at random, a wider search from another seed found a top over 0.1 eV lower in r²SCAN for 11, by up to 1.05 eV (65% of its barrier). In 124 cases, VASP's r²SCAN barrier on the same structures differed by 0.01 eV on average (0.9%).", "conventions": "The reaction energy is the end's less the start's. Each is this route's own local minimum, with the reactants or the products side by side, and their lowest form can lie well under it. Atoms keep their numbers in the clean stack, but for added ones and the site's own H, which follow those, and z runs across the layers. Each near atom is given in one periodic image, so a bond may cross the cell's edge. An IAO charge is an atom's charge in our DFT code's intrinsic atomic orbitals.", "bonds_in_HSE06": {"broken": ["Si103–Si104"], "formed": ["Si104–H235"]}, "barrier_eV": {"HSE06": 1.77, "HISS": 1.92, "r²SCAN": 1.68, "RPBE": 1.62}, "reverse_barrier_eV": {"HSE06": 0.15, "HISS": 0.19, "r²SCAN": 0.11, "RPBE": 0.1}, "reaction_energy_eV": {"HSE06": 1.63, "HISS": 1.73, "r²SCAN": 1.58, "RPBE": 1.51}, "agreement_of_the_functionals": {"spread_of_the_barrier": "0.30 eV, or 17% of HSE06's barrier", "all_give_the_reaction_energy_one_sign": true}, "paths": {"HSE06": {"distance_along_it_angstrom": [0.0, 0.64, 1.26, 1.95, 2.35, 2.8, 3.24], "uncorrected_energy_eV": [0.0, 0.2, 1.19, 1.77, 1.72, 1.65, 1.63], "lengths_angstrom": {"Si103–Si104": [2.38, 2.36, 2.62, 3.06, 3.2, 3.21, 3.07], "Si104–H235": [3.14, 2.71, 2.14, 1.75, 1.62, 1.59, 1.58]}}, "r²SCAN": {"distance_along_it_angstrom": [0.0, 0.49, 1.02, 1.48, 1.99, 2.59, 3.15], "uncorrected_energy_eV": [0.0, 0.1, 0.66, 1.45, 1.68, 1.62, 1.58], "lengths_angstrom": {"Si103–Si104": [2.39, 2.37, 2.47, 2.8, 3.09, 3.23, 3.11], "Si104–H235": [3.14, 2.86, 2.35, 2.03, 1.76, 1.61, 1.58]}}}, "hydrogen's_vibrations_in_r²SCAN": {"moving_atoms_with_all_others_held": ["H235"], "harmonic_modes_per_cm": {"start": [582, 617, 2190], "top": [165, 572, 1937], "end": [455, 790, 1910]}, "note": "The top's unstable mode needs atoms that are held here, so it isn't among these, and the top's zero-point term keeps a mode too many.", "zero_point_energy_to_add_eV": {"barrier": {"H": -0.044, "D": -0.031}, "reverse_barrier": {"H": -0.03, "D": -0.021}, "reaction_energy": {"H": -0.015, "D": -0.01}}}, "rates": {"about": "Estimates as (kT/h) exp(−barrier/kT), with any zero-point term above, and with no entropy or tunnelling. They are for atoms that already lie as at that end, so the supply of a reactant isn't in them. A barrier under 0.15 eV has none, nor has a path with no top between its ends, or an end that is held or that lies over a dip. The isotope ratio is from the harmonic partition functions of the modes above. An error of 0.1 eV is a factor of 18 at 125 °C, and of 6 at 400 °C.", "forward at 125 °C": {"log10_per_second": {"HSE06": -8.9, "HISS": -10.8, "r²SCAN": -7.8, "RPBE": -7.0}, "spread_in_decades": 3.8, "rate_over_that_with_D_for_every_moving_H": 1.3}, "forward at 400 °C": {"log10_per_second": {"HSE06": 0.2, "HISS": -0.9, "r²SCAN": 0.9, "RPBE": 1.3}, "spread_in_decades": 2.2, "rate_over_that_with_D_for_every_moving_H": 1.1}, "reverse at 125 °C": {"log10_per_second": {"HISS": 10.9}, "rate_over_that_with_D_for_every_moving_H": 1.1}, "reverse at 400 °C": {"log10_per_second": {"HISS": 11.9}, "rate_over_that_with_D_for_every_moving_H": 1.0}}, "electrons_in_HSE06": {"gap of Si, eV": 1.13, "start": {"iao_charges": {"H235": -0.05, "Si103": 0.06, "Si104": 0.6}}, "top": {"iao_charges": {"H235": -0.09, "Si103": -0.04, "Si104": 0.75}, "localised orbitals over the valence edge of Si": [{"eV": -0.25, "spin": "both", "filling": 1.0, "largest_shares": {"Si103": 0.22, "H235": 0.05, "Si93": 0.04, "Si92": 0.04}}]}, "end": {"iao_charges": {"H235": -0.13, "Si103": -0.01, "Si104": 0.81}, "localised orbitals over the valence edge of Si": [{"eV": -0.36, "spin": "both", "filling": 1.0, "largest_shares": {"Si103": 0.19, "Si93": 0.05, "Si92": 0.04}}]}}, "ends_in_HSE06": {"start": [{"atom": "H235", "bonds_angstrom": {"Si103": 1.483}}, {"atom": "Si103", "bonds_angstrom": {"H235": 1.483, "Si92": 2.338, "Si93": 2.344, "Si104": 2.385}, "bond_angles_degrees": [106.1, 106.2, 106.3, 111.8, 111.8, 113.9]}, {"atom": "Si104", "bonds_angstrom": {"O115": 1.64, "Si103": 2.385, "Si96": 2.398, "Si95": 2.427}, "bond_angles_degrees": [100.6, 102.0, 105.4, 106.5, 117.2, 123.6]}], "end": [{"atom": "H235", "bonds_angstrom": {"Si104": 1.582, "Si103": 1.67}, "bond_angles_degrees": [141.2]}, {"atom": "Si103", "bonds_angstrom": {"H235": 1.67, "Si92": 2.404, "Si93": 2.407}, "bond_angles_degrees": [79.3, 82.5, 103.2]}, {"atom": "Si104", "bonds_angstrom": {"H235": 1.582, "O115": 1.613, "Si96": 2.372, "Si95": 2.398}, "bond_angles_degrees": [92.6, 93.5, 105.0, 106.1, 121.3, 127.5]}]}, "near_atoms_in_HSE06_angstrom": {"start": {"H235": [-0.86, -1.06, 0.6], "Si103": [-0.48, -0.7, -0.79], "Si104": [1.22, 0.96, -0.6], "O115": [1.53, 0.96, 1.01], "Si92": [-2.25, 0.3, -1.95], "Si93": [0.5, -2.5, -1.92], "O209": [-1.96, 1.16, 2.59], "Si95": [0.41, 2.91, -1.8], "O135": [-1.77, -1.52, 2.78], "Si96": [2.98, 0.24, -2.06], "Hf134": [2.14, 0.72, 2.88], "O105": [-2.27, 3.07, 0.03], "Si87": [-0.94, 1.67, -3.35], "Si100": [-3.37, 1.95, -0.67], "O106": [3.25, -2.38, -0.26], "Si88": [1.75, -1.18, -3.45], "Si127": [-2.59, -0.2, 3.24], "Si102": [2.25, -3.61, -0.7], "Si99": [4.28, -1.27, -0.91], "Si79": [0.39, 0.25, -4.72], "O170": [3.81, 1.98, 2.29], "Si191": [-1.86, -2.95, 3.53], "O215": [-1.02, -4.13, 2.74], "O109": [-3.76, -3.61, 0.88], "H108": [3.88, 3.75, 0.12]}, "top, those over 0.1 Å from the start": {"H235": [0.0, 0.0, 0.0], "Si103": [-0.92, -1.1, -0.58], "O115": [1.63, 1.02, 0.99]}, "end, those over 0.1 Å from the start": {"H235": [0.31, 0.15, -1.05], "Si103": [-0.75, -0.97, -0.4], "Si104": [1.44, 1.17, -0.63], "Si92": [-2.21, 0.22, -1.89]}}, "other_routes_in_r²SCAN": ["Its end relaxed to the start's bonds, or most of the way.", "Its end relaxed to the start's bonds, or most of the way."], "run_times": ["r²SCAN relaxation in our DFT code (234 atoms): 97 s on 16 vCPUs (AMD EPYC).", "r²SCAN single point with a search for lower states in our DFT code (234 atoms): 191 s on 16 vCPUs (AMD EPYC).", "sketches of the reaction's routes from a model of springs: 3 s on 2 vCPUs (Intel Xeon).", "searches for saddles and their ends with a learned potential, and not DFT (234 atoms): 7 s on one shared H100.", "r²SCAN single point in our DFT code, 4 runs (234 atoms): 55 to 116 s each on 16 vCPUs (AMD EPYC, Intel Xeon).", "r²SCAN relaxation of a reaction's end in our DFT code, 7 runs (234 atoms): 63 to 207 s each on 16 vCPUs (AMD EPYC, AMD EPYC 9755, Intel Xeon).", "search of the reaction's routes with the learned potential PET-MAD (234 atoms): 585 s on 16 vCPUs (Intel Xeon).", "r²SCAN elastic band in our DFT code (234 atoms): 744 s on 16 vCPUs (AMD EPYC).", "r²SCAN single point with a search for lower states in our DFT code, 3 runs (234 atoms): 15 to 22 s each on one H100.", "HSE06 relaxation in our DFT code (234 atoms): 419 s on 16 vCPUs (AMD EPYC).", "HSE06 single point with a search for lower states in our DFT code (234 atoms): 46 s on one H200.", "HSE06 relaxation of a reaction's end in our DFT code, 2 runs (234 atoms): 14 to 15 s each on one H100.", "HSE06 elastic band in our DFT code (234 atoms): 80 s on one H100.", "HSE06 single point with a search for lower states in our DFT code, 3 runs (234 atoms): 47 to 49 s each on one H100.", "HISS single point with a search for lower states in our DFT code, 4 runs (234 atoms): 66 to 94 s each on one H100.", "RPBE single point with a search for lower states in our DFT code, 3 runs (234 atoms): 11 to 15 s each on one H100.", "RPBE single point with a search for lower states in our DFT code (234 atoms): 123 s on 16 vCPUs (AMD EPYC).", "r²SCAN displacements of hydrogen in our DFT code, 3 runs (234 atoms): 306 to 324 s each on 16 vCPUs (AMD EPYC 9755, Intel Xeon 6975P-C)."]}